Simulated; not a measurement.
{"formula": "Ba2ZrTiO6", "space_group": "Fm-3m", "property": "core-level binding energy in X-ray photoemission", "of": {"line": "Zr 3d5/2"}, "method": {"name": "HSE06 without the valence electrons' spin–orbit coupling, with a core electron taken out of one atom in a supercell of 80 atoms, and the valence electrons relaxed (ΔSCF)", "program": "dft", "known_error": "In our tests without moments, this calculation in HSE06 put 15 measured lines of elements past Ti too low by 0.4 to 2.8 eV, so only differences between one element's crystals should be set against measurements."}, "notes": ["The hole leaves the supercell charged. The DFT code adds 0.39 eV for its periodic images, with the electrons' permittivity of 5.1 that it gives in r²SCAN.", "Counted from the valence band's top, an energy tells as much of that top as of the atom's charge, and a spectrum that is counted from the Fermi level would lie higher.", "The energies are the calculation's own, with no measured line to set their scale. In the supercell, the DFT code's search for a lower state of the electrons was off. Satellites, vibrations and surfaces are left out.", "The remaining notes are on the crystal's structure and ground state.", "The gap in r²SCAN is typically 20 to 30% too narrow, by our tests."], "structure": {"cell": {"a": 8.191}, "sites": [["Ba", "8c", 0.25, 0.25, 0.25], ["Zr", "4a", 0, 0, 0], ["Ti", "4b", 0.5, 0.5, 0.5], ["O", "24e", 0.2573, 0, 0]], "relaxed_in": "r²SCAN", "starting_structure": "a calculated one from the Open Quantum Materials Database"}, "values": {"binding_energy_from_the_valence_band_top_eV": 177.75, "counted_from": "the valence band's top"}, "ground_state": {"method": "r²SCAN", "program": "dft", "energy_above_hull_meV_per_atom": 1, "magnetic_order": "none"}, "notes_on_the_results": {"notes": ["The same calculation in plain r²SCAN gives 179.57 eV. Part of that difference is the core's own, and alike in all of the element's crystals."]}, "run_times": {"this_property": ["HSE06 single point (10 atoms, 32 k-points): 8 s on 16 vCPUs (AMD EPYC).", "r²SCAN DFPT permittivity and Born charges with their ground state (10 atoms, 5×5×5 k-mesh, further k-points of its own for the field's response): 14 s on 4 vCPUs (AMD EPYC).", "pydefect, image-charge correction: 2 s on 4 vCPUs (Intel Xeon).", "HSE06 ΔSCF core-level binding energy from a ground state and a spin-polarised core-hole run (80 atoms, 4 k-points): 17 min on 16 vCPUs (AMD EPYC).", "r²SCAN single point (10 atoms, 32 k-points): 5 s on 4 vCPUs (AMD EPYC).", "r²SCAN ΔSCF core-level binding energy from a ground state and a spin-polarised core-hole run (80 atoms, 4 k-points): 47 s on 16 vCPUs (AMD EPYC).", "Together these used 4.8 vCPU-hours."]}}